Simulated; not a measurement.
{"formula": "BiCu3S3", "space_group": "P2_12_12_1", "property": "point defect", "of": {"defect": "Cr on Cu's site", "site": ["Cu", "4a", 0.0645, 0.1734, 0.5962]}, "method": {"name": "DD-RSH-CAM supercell at one k-point, with the atoms held where r²SCAN left them after a search in PBEsol, and corrected for its size", "program": "Our DFT code for the hybrid's energies, with VASP 6.6.1 for the search and the defect's orbitals, our DFT code for the band gap and the permittivities, and pydefect 0.10.1 for the correction", "known_error": "Only four levels of V to Ni in semiconductors were checked, which were 0.5 eV from measured ones on average and up to 1.2. Those checks against measurement, and any on this hybrid's levels in the notes, took its energies from VASP, and weren't repeated with our DFT code's, which are used here."}, "notes": ["Only the nearest neighbours are listed, so longer bonds may be left out.", "The remaining notes are on the crystal's structure and ground state.", "r²SCAN puts Cu's and Ag's filled d levels too high, so such a compound's gap is typically 0.6 to 1.1 eV too narrow, and can close.", "With spin–orbit coupling a gap in r²SCAN is usually too narrow, so it needn't be nearer the real one than the gap without."], "caution": "Some of these results are doubtful; see the notes after them.", "structure": {"cell": {"a": 6.659, "b": 7.73, "c": 10.46}, "sites": [["Bi", "4a", 0.1232, 0.1961, 0.263], ["Cu", "4a", 0.0256, 0.5599, 0.5417], ["Cu", "4a", 0.0645, 0.1734, 0.5962], ["Cu", "4a", 0.1282, 0.3637, 0.9145], ["S", "4a", 0.0932, 0.8088, 0.4271], ["S", "4a", 0.1019, 0.8271, 0.0585], ["S", "4a", 0.118, 0.5514, 0.7491]], "relaxed_in": "r²SCAN", "starting_structure": "a measured one from the Crystallography Open Database"}, "values": {"host_band_gap_eV": 2.04, "stable_charges": [1, 0, -1], "transition_levels": [{"charges": "+1/0", "above_valence_band_eV": 1.44, "below_conduction_band_eV": 0.6}, {"charges": "0/-1", "above_valence_band_eV": 1.81, "below_conduction_band_eV": 0.24}]}, "ground_state": {"method": "r²SCAN", "program": "our DFT code", "energy_above_hull_meV_per_atom": 12, "magnetic_order": "none"}, "notes_on_the_results": {"notes": ["Charges from +3 to −1 were calculated, in a supercell of 56 atoms whose images lie 10.2 Å apart. There, at one mean-value k-point, away from Γ, VASP relaxed 33 defect structures with PBEsol, and then, with r²SCAN, the best at each charge that the defect held. A relaxation stops, often at its first step in the second functional, once it is predicted to gain under 4 meV more in the first or 8 meV in the second, and that gain is counted. One that runs out of steps may have up to 50 meV left. The size correction (after Kumagai and Oba) uses a static permittivity of 12.9 to 15.9 by axis. Of three sites it is on the one that is lowest at a charge of +3, by 0.03 and 0.11 eV in PBEsol. Its other charges were started only there, and on another site its levels may differ.", "VASP then ran DD-RSH-CAM on four of the defect's structures and on the perfect cell, with the atoms held. Those are the states that were stable in r²SCAN or might become so, with any other spin that lay lowest in PBEsol but that neither of the two could hold, and the hybrid hasn't tested any other charge. The valence-band top is the perfect cell's highest level, moved by r²SCAN's step from its k-point to the true top, and the gap of 2.0 eV is DD-RSH-CAM's by our DFT code. These values leave out spin–orbit coupling, which narrows the ground state's gap by 0.38 eV. DD-RSH-CAM's share of exact exchange falls from 100% at short range to 10% at long range, which is the inverse of the crystal's electronic permittivity, and is half way between at 0.4 Å. In our tests DD-RSH-CAM gives Cu₂O its measured gap, but makes those of CuCl, CuBr and CuI 0.5 to 0.8 eV too wide. Our DFT code then ran each of VASP's DD-RSH-CAM supercells again, with its own PAW files, starting from VASP's spins, and sought no other spin. The hybrid's energies and forces, the potentials for its size corrections and the perfect cell's levels are all our DFT code's. VASP's runs give only the shapes and heights of the defect's orbitals, which decide whether a state counts, and the atoms' shares of the spin.", "As the Fermi level rises through the gap, the defect's charge goes from +1 to 0, then −1. (+1/0) lies 1.44 eV above the valence-band top and 0.60 eV below the conduction-band bottom. (0/−1) lies 1.81 eV above the valence-band top and 0.24 eV below the conduction-band bottom.", "Counting from the valence-band top, the study from r²SCAN's energies, in HSE06's gap of 1.7 eV, has (+2/+1) at 0.33 eV; (+1/0) at 0.99 eV; (0/−1) at 1.45 eV. That puts (+2/+1) 1.38 eV, (+1/0) 0.72 eV and (0/−1) 0.26 eV below HSE06's conduction-band bottom.", "At a charge of +1, with four unpaired electrons and 94% of the atoms' spin on one Cr, it has 4 S at 2.35 to 2.53 Å and 1 Cu at 2.77 Å, where Cu had 3 S at 2.23 to 2.29 Å and 1 Cu at 2.72 Å (of which 1 Cu is now 3.36 Å away), and lies 0.7 Å off the site. At a charge of 0, with five unpaired electrons and 89% of the atoms' spin on one Cr, it has 4 S at 2.41 to 2.59 Å and 1 Cu at 2.76 Å, where Cu had 3 S at 2.23 to 2.29 Å and 1 Cu at 2.72 Å (of which 1 Cu is now 3.18 Å away), and lies 0.7 Å off the site. At a charge of −1, with four unpaired electrons and 91% of the atoms' spin on one Cr, it has 4 S at 2.31 to 2.63 Å and 1 Cu at 2.74 Å, where Cu had 3 S at 2.23 to 2.29 Å and 1 Cu at 2.72 Å (of which 1 Cu is now 3.51 Å away), and lies 0.9 Å off the site, and one S atom has moved 0.8 Å off its site.", "At a charge of −1, DD-RSH-CAM leaves a force of 0.8 eV/Å, net of any in the perfect cell, on an atom, so that state might gain up to some tenths of an eV by relaxing.", "At a charge of −1 at least one starting structure didn't settle, or rearranged the whole cell, and is left out. Where Cr has a partly filled d or f shell, its levels are less sure, since its structures and spins come from semilocal functionals, and a hybrid too can misplace such a shell.", "The remaining notes are on the crystal's structure and ground state.", "The ground state's band edges weren't searched for again with spin–orbit coupling, so its gap with that may be too wide."]}, "run_times": {"this_property": ["Our DFT code, r²SCAN DFPT permittivity and Born charges with their ground state (28 atoms, 54 k-points, further k-points of its own for the field's response): 5.7 min on 16 vCPUs (Intel Xeon).", "Our DFT code, RPA@r²SCAN dielectric matrix at one q-point with its ground state (28 atoms, 2 k-points, 2,246 empty bands, 100 eV screening cutoff): 1.7 min on 16 vCPUs (AMD EPYC).", "Our DFT code, DD-RSH-CAM single point (28 atoms, 36 k-points): 6.9 min on 32 vCPUs (Intel Xeon).", "Our DFT code, DD-RSH-CAM's screened stand-in single point with band energies (28 atoms, 36 k-points, bands at 4 k-points): 12 min on 32 vCPUs (Intel Xeon).", "Our DFT code, r²SCAN single point (28 atoms, 24 k-points): 42 s on 4 vCPUs (AMD EPYC).", "Our DFT code, HSE06 single point with band energies (28 atoms, 36 k-points, bands at 4 k-points): 11 min on 32 vCPUs (Intel Xeon).", "Our DFT code, r²SCAN single point with band energies (28 atoms, 54 k-points, bands at 4 k-points): 18 s on 16 vCPUs (Intel Xeon).", "Our DFT code, r²SCAN DFPT Γ-point phonons, permittivity and Born charges with their ground state (28 atoms, 54 k-points, further k-points of its own for the field's response): 6.0 min on 16 vCPUs (AMD EPYC).", "pydefect, finite-size charge corrections, 38 runs: 2 to 4 s each on 4 vCPUs, summing to 99 s.", "Our DFT code, DD-RSH-CAM single point of a supercell, 5 runs (56 atoms, 1 k-point): from 1.9 min to 16 min (spin-polarised) on 4 vCPUs (Intel Xeon), summing to 50 min.", "Its runs, timed or not, include those on the perfect crystal, and the semilocal search for the defect's structures."]}}